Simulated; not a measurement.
{"material": "A free film of polar orthorhombic (Pca2₁) HfO2 with (100) faces, 6 layers of cations thick, in a 1×2 cell, at its crystal's own lattice, bare, doped with 1 × (1 Nb for Hf and 1 N for O) in the cell", "series": ["A free film of polar orthorhombic (Pca2₁) HfO2 with (100) faces, 6 layers of cations thick, in a 1×2 cell, at its crystal's own lattice, bare, doped with 1 × (a dopant's neutral group) in the cell. What changes is the dopant.", "A free film of HfO2, 6 layers of cations thick, with 4 in each, at its crystal's own lattice, doped with 1 × (1 Nb for Hf and 1 N for O) in the cell. What changes is the phase and its face.", "A free film of a compound in the phase polar orthorhombic (Pca2₁) with (100) faces, 6 layers of cations thick, in a 1×2 cell, at its crystal's own lattice, bare, doped with 1 × (1 Nb for the host's cation and 1 N for O) in the cell. What changes is the compound."], "method": "Plane-wave PAW DFT in VASP 6.6.1, with static nuclei and a 600 eV cutoff, on a neutral periodic film of Hf23NbO47N with 14 Å of vacuum and a dipole correction. It was cut from the crystal's r²SCAN+rVV10 structure (indexed on a cell of 5.225, 5.015 and 5.038 Å at 90.0°, 90.0° and 90.0°), with a face of 5.015 × 10.076 Å at 90.0°. Energies are on a 2×1 k-mesh that is shifted off Γ. Levels are on a 2×1 one with Γ, which can miss a band's edge, and so are HSE06's energies, as differences from r²SCAN+rVV10's. One-shot HSE06 is HSE06's energy and levels on r²SCAN+rVV10's orbitals, without self-consistency. There is no vibrational energy, substrate or electrode. The cell has 24 cation sites, 4 in each layer, so the dopants aren't dilute. At each depth the learned potential PET-MAD, with an electrostatic term of ours, searched their sites and surroundings, from the undoped film's r²SCAN+rVV10 structure. The dopants stay in the named layers of cations, or for an anion beside them, and anything that only balances their charge may lie about a layer further. The middle is only 2 layers under a face's, so it isn't the bulk. It is both central layers, which dopants may share, so the sign of the vacuum's step there can depend on which the search took. r²SCAN+rVV10 relaxed the lowest few, with every atom free and steps from PET-MAD, and the other functionals' values are single points on the lowest that keeps the phase, or failing that the lowest. For the solution energy the undoped film takes up 1 cation of monoclinic NbON and gives off 1 cation of monoclinic HfO2. By our own mark, a doped film keeps its phase if the bonds of the half of its cations that lie furthest from the dopants are, as vectors, within 0.16 Å of the undoped film's on average.", "known_errors": ["r²SCAN+rVV10's segregation energies, against 4 estimated from annealed surfaces (Y in ZrO2 and Al2O3, Ca in MgO and Mg in Al2O3): 143% off on average (our mark is 50%), and 3 are too large in size; 4 of 4 have the right sign. This missed our marks. Their trends across dopants, and the solution energies, are unchecked.", "The crystals' ionisation energies in HSE06, one-shot or self-consistent, against 9 from photoemission on oxides and GaN: 7% off on average (our mark is 10%), and 3 are too large in size; the changes between them are 71% off (mark 50%), and 24 of 27 go the right way. This missed our marks.", "A search with twice the effort, from another seed, found a lower form, by over 0.05 eV a cell, in 3 of 35 of the dopants' depths that keep their phase. The largest gain was 1.05 eV a cell, or 70% of their mean solution energy.", "In PBEsol, Quantum ESPRESSO's energies for each area differ from VASP's by 1.1% on average, in 82 of our bare films.", "On average over the 348 of our bare HfO2 films that had both, one-shot HSE06 differs from self-consistent HSE06 by 0.3% in the energy for each area, +0.05 eV (+0.6%) in the ionisation energy and +0.13 eV (+2.5%) in the gap.", "Another code, our DFT code, with its own PAW files, puts the polar, antipolar and tetragonal crystals' r²SCAN+rVV10 energies over the monoclinic's within 2.1 meV per cation of VASP's, and within 3.5%.", "A dopant's own empty level may be further off. One-shot gaps are wider than self-consistent ones by 10% in TiO2, 32% in CeO2, and within 5% of them in our other compounds that had both.", "A doped film often has several nearly tied forms, and which is lowest can change the vacuum's step by 1 eV, or as much as its whole size."], "doubts": ["Some of these results are doubtful; see the notes after them."], "thickness_at_the_crystal's_density_nm": 1.57, "segregation_energy_eV_per_Nb": {"about": "The film's energy with the dopants there, over that with them in its middle.", "in the top layer": {"r²SCAN+rVV10": -0.888, "r²SCAN": -0.87, "PBEsol": -0.814, "LDA": -0.826, "one-shot HSE06": -0.855, "methods_agree_on_the_sign": "yes"}, "in the second layer": {"r²SCAN+rVV10": -0.181, "r²SCAN": -0.18, "PBEsol": -0.166, "LDA": -0.165, "one-shot HSE06": -0.183, "methods_agree_on_the_sign": "yes"}}, "about_the_edges": "Against the vacuum beside each face. The film's own edges are its last filled and first empty levels, wherever in the film they lie.", "the_undoped_film's_own_edges_eV": {"r²SCAN+rVV10": {"top": {"ionisation_energy": 7.66, "electron_affinity": 3.38}, "bottom": {"ionisation_energy": 7.66, "electron_affinity": 3.38}, "gap": 4.29}, "one-shot HSE06": {"top": {"ionisation_energy": 8.44, "electron_affinity": 2.91}, "bottom": {"ionisation_energy": 8.43, "electron_affinity": 2.9}, "gap": 5.53}}, "about_the_sites": "Coordinations are Hoppe's effective ones, with their weighted bond lengths, and charges are Bader's.", "with_the_dopants": {"in the top layer": {"search": "PET-MAD relaxed 574 starts, of which 5 left the phase, and r²SCAN+rVV10 relaxed 4. Of PET-MAD's starts, 2 came from the forms that like dopants or hosts take. The others ended -0.29 (out of the phase), +0.15 and +0.23 eV from this one.", "r²SCAN+rVV10_change_in_the_bonds_far_from_them_A": 0.01, "that_change_in_each_layer_from_the_top_A": [0.1, 0.07, 0.02, 0.01, 0.01, 0.0], "solution_energy_eV_per_Nb": {"r²SCAN+rVV10": -0.337, "r²SCAN": -0.359, "PBEsol": -0.251, "LDA": -0.191, "one-shot HSE06": -0.339, "methods_agree_on_the_sign": "yes"}, "change_from_the_undoped_film_in_the_top's_vacuum_over_the_bottom's_eV": {"r²SCAN+rVV10": -0.29, "r²SCAN": -0.28, "PBEsol": -0.26, "LDA": -0.26}, "the_film's_own_edges_eV": {"r²SCAN+rVV10": {"top": {"ionisation_energy": 7.39, "electron_affinity": 3.72}, "bottom": {"ionisation_energy": 7.67, "electron_affinity": 4.0}, "gap": 3.68}, "one-shot HSE06": {"top": {"ionisation_energy": 8.08, "electron_affinity": 3.26}, "bottom": {"ionisation_energy": 8.36, "electron_affinity": 3.54}, "gap": 4.82}}, "r²SCAN+rVV10_sites": [{"what": "Nb", "depth_under_the_top_layer_A": -0.05, "coordination": 4.0, "bond_A": 1.905, "bader_charge_e": 2.63}, {"what": "N", "depth_under_the_top_layer_A": 1.04, "distances_to_those_before_A": [1.89], "as": "1 N on 4 cations at 2.17 Å, -1.58 e"}]}, "in the second layer": {"search": "PET-MAD relaxed 573 starts, of which 83 left the phase, and r²SCAN+rVV10 relaxed 4. Of PET-MAD's starts, 1 came from the forms that like dopants or hosts take. The others ended -0.40 (out of the phase), +0.04 and +0.18 eV from this one.", "r²SCAN+rVV10_change_in_the_bonds_far_from_them_A": 0.01, "that_change_in_each_layer_from_the_top_A": [0.08, 0.11, 0.04, 0.01, 0.01, 0.0], "solution_energy_eV_per_Nb": {"r²SCAN+rVV10": 0.371, "r²SCAN": 0.332, "PBEsol": 0.396, "LDA": 0.471, "one-shot HSE06": 0.333, "methods_agree_on_the_sign": "yes"}, "change_from_the_undoped_film_in_the_top's_vacuum_over_the_bottom's_eV": {"r²SCAN+rVV10": -0.16, "r²SCAN": -0.16, "PBEsol": -0.16, "LDA": -0.15}, "the_film's_own_edges_eV": {"r²SCAN+rVV10": {"top": {"ionisation_energy": 7.52, "electron_affinity": 4.09}, "bottom": {"ionisation_energy": 7.67, "electron_affinity": 4.24}, "gap": 3.43}, "one-shot HSE06": {"top": {"ionisation_energy": 8.29, "electron_affinity": 3.57}, "bottom": {"ionisation_energy": 8.45, "electron_affinity": 3.73}, "gap": 4.72}}, "r²SCAN+rVV10_sites": [{"what": "Nb", "depth_under_the_top_layer_A": 2.92, "coordination": 5.2, "bond_A": 1.993, "bader_charge_e": 2.73}, {"what": "N", "depth_under_the_top_layer_A": 3.73, "distances_to_those_before_A": [1.92], "as": "1 N on 4 cations at 2.17 Å, -1.57 e"}]}, "in the middle": {"search": "PET-MAD relaxed 574 starts, of which 226 left the phase, and r²SCAN+rVV10 relaxed 4. Of PET-MAD's starts, 2 came from the forms that like dopants or hosts take. The others ended -0.46 (out of the phase), +0.05 and +0.11 eV from this one.", "r²SCAN+rVV10_change_in_the_bonds_far_from_them_A": 0.02, "that_change_in_each_layer_from_the_top_A": [0.04, 0.07, 0.09, 0.04, 0.01, 0.0], "solution_energy_eV_per_Nb": {"r²SCAN+rVV10": 0.551, "r²SCAN": 0.511, "PBEsol": 0.562, "LDA": 0.635, "one-shot HSE06": 0.516, "methods_agree_on_the_sign": "yes"}, "change_from_the_undoped_film_in_the_top's_vacuum_over_the_bottom's_eV": {"r²SCAN+rVV10": -0.12, "r²SCAN": -0.12, "PBEsol": -0.11, "LDA": -0.11}, "the_film's_own_edges_eV": {"r²SCAN+rVV10": {"top": {"ionisation_energy": 7.56, "electron_affinity": 4.2}, "bottom": {"ionisation_energy": 7.67, "electron_affinity": 4.32}, "gap": 3.36}, "one-shot HSE06": {"top": {"ionisation_energy": 8.34, "electron_affinity": 3.68}, "bottom": {"ionisation_energy": 8.44, "electron_affinity": 3.79}, "gap": 4.66}}, "r²SCAN+rVV10_sites": [{"what": "Nb", "depth_under_the_top_layer_A": 5.52, "coordination": 5.4, "bond_A": 2.011, "bader_charge_e": 2.73}, {"what": "N", "depth_under_the_top_layer_A": 6.39, "distances_to_those_before_A": [1.92], "as": "1 N on 4 cations at 2.16 Å, -1.55 e"}]}}, "r²SCAN+rVV10_structure_with_the_dopants_in_the_top_layer": {"cell_A": [[5.015, 0.0, 0.0], [0.0, 10.076, 0.0], [0.0, 0.0, 29.3]], "fractional_positions": {"O": "0.4923 0.9848 0.7605; 0.4961 0.5110 0.7575; 0.0149 0.2618 0.7538; 0.0192 0.7503 0.7524; 0.9528 0.0299 0.6998; 0.9760 0.5305 0.6969; 0.4947 0.2397 0.6938; 0.4751 0.9961 0.6725; 0.4971 0.4847 0.6704; 0.9558 0.2883 0.6617; 0.9384 0.7930 0.6595; 0.0657 0.0458 0.6103; 0.0635 0.5478 0.6087; 0.5317 0.2472 0.5972; 0.5356 0.7467 0.5937; 0.5387 0.9973 0.5848; 0.5315 0.4982 0.5828; 0.0609 0.2966 0.5696; 0.0665 0.7987 0.5692; 0.9367 0.0487 0.5203; 0.9347 0.5477 0.5194; 0.4638 0.2472 0.5054; 0.4658 0.7478 0.5039; 0.4657 0.9974 0.4951; 0.4650 0.4976 0.4941; 0.9373 0.7975 0.4798; 0.9345 0.2984 0.4797; 0.0630 0.0469 0.4303; 0.0629 0.5464 0.4297; 0.5342 0.2470 0.4159; 0.5354 0.7473 0.4152; 0.5321 0.9964 0.4037; 0.5315 0.4964 0.4032; 0.0615 0.7944 0.3906; 0.0609 0.2941 0.3906; 0.9498 0.0376 0.3390; 0.9501 0.5372 0.3387; 0.4753 0.2455 0.3280; 0.4758 0.7456 0.3277; 0.4799 0.9939 0.3094; 0.4802 0.4940 0.3091; 0.9565 0.7793 0.3013; 0.9558 0.2796 0.3012; 0.0058 0.0087 0.2462; 0.0060 0.5087 0.2459; 0.4942 0.2412 0.2397; 0.4950 0.7417 0.2395", "Hf": "0.2620 0.1150 0.7289; 0.7552 0.3753 0.7208; 0.7354 0.8719 0.7208; 0.7401 0.1209 0.6408; 0.7308 0.6241 0.6391; 0.2671 0.8697 0.6299; 0.2590 0.3767 0.6281; 0.2668 0.1208 0.5512; 0.2648 0.6234 0.5490; 0.7356 0.8726 0.5391; 0.7339 0.3727 0.5389; 0.7353 0.1226 0.4608; 0.7351 0.6226 0.4599; 0.2672 0.8719 0.4493; 0.2652 0.3716 0.4493; 0.2619 0.1230 0.3704; 0.2617 0.6232 0.3700; 0.7377 0.8712 0.3596; 0.7378 0.3712 0.3595; 0.7417 0.1253 0.2776; 0.7420 0.6254 0.2774; 0.2585 0.8685 0.2714; 0.2579 0.3685 0.2714", "Nb": "0.2622 0.6246 0.7258", "N": "0.4661 0.7393 0.6885"}}, "notes_on_the_results": {"doubts": ["The film with the dopants in the top layer is only metastable. Another, in which the bonds far from them change by 0.49 Å, lies 0.29 eV a cell lower in r²SCAN+rVV10. No barrier towards the lower film was calculated, so this one may only rest on a shoulder on the way there.", "The film with the dopants in the second layer is only metastable. Another, in which the bonds far from them change by 0.46 Å, lies 0.40 eV a cell lower in r²SCAN+rVV10. No barrier towards the lower film was calculated, so this one may only rest on a shoulder on the way there.", "The film with the dopants in the middle is only metastable. Another, in which the bonds far from them change by 0.37 Å, lies 0.46 eV a cell lower in r²SCAN+rVV10. No barrier towards the lower film was calculated, so this one may only rest on a shoulder on the way there.", "The undoped film may have such a lower form too, whether or not its own record has found one, so this doesn't show that the dopants cause it."]}, "run_times": ["a crystal's r²SCAN+rVV10 relaxation in VASP, with steps from PET-MAD, 2 runs (12 atoms): 430 to 574 s each on 8 vCPUs (AMD EPYC).", "a search of the faces with the learned potential PET-MAD, 4 runs (36 to 72 atoms): 100 to 260 s each on 16 vCPUs (AMD EPYC, Intel Xeon).", "a film's r²SCAN+rVV10 relaxation in VASP, with steps from PET-MAD, 17 runs (36 to 72 atoms): 684 to 2,196 s each on 16 vCPUs (AMD EPYC, Intel Xeon).", "a search of the dopants' sites with the learned potential PET-MAD, 12 runs (72 atoms): 184 to 360 s each on 32 vCPUs (AMD EPYC, Intel Xeon).", "a search of the dopants' sites with the learned potential PET-MAD, 3 runs (72 atoms): 31 to 96 s each on 8 vCPUs (AMD EPYC).", "a film's single points in VASP, in r²SCAN+rVV10, r²SCAN, PBEsol and the LDA, with Bader's charges by critic2, 4 runs (72 atoms): 1,586 to 2,248 s each on 16 vCPUs (AMD EPYC, Intel Xeon).", "a film's one-shot HSE06 single point in VASP, after one in r²SCAN+rVV10, 4 runs (72 atoms): 904 to 1,554 s each on 16 vCPUs (AMD EPYC).", "a crystal's single points in VASP, in r²SCAN+rVV10, r²SCAN, PBEsol and the LDA, with Bader's charges by critic2, 2 runs (12 to 24 atoms): 319 to 468 s each on 8 vCPUs (AMD EPYC).", "a crystal's one-shot HSE06 single point in VASP, after one in r²SCAN+rVV10, 3 runs (12 to 24 atoms): 135 to 284 s each on 8 vCPUs (AMD EPYC).", "a crystal's r²SCAN+rVV10 relaxation in VASP, with steps from PET-MAD (12 atoms): 473 s on 16 vCPUs (AMD EPYC).", "a crystal's single points in VASP, in r²SCAN+rVV10, r²SCAN, PBEsol and the LDA, with Bader's charges by critic2 (12 atoms): 176 s on 16 vCPUs (AMD EPYC)."]}